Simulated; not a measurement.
{"formula": "Ca4Ag3Au", "space_group": "Pmm2", "property": "plasma frequency and Fermi velocity", "method": {"name": "r²SCAN", "program": "The DFT code and BoltzTraP2 26.3.1", "known_error": "In our tests on 28 metals, its plasma frequencies missed the measured ones by 13% in the median and were mostly too high, most of all in the magnets Fe and FeSn, at 1.7 and 2.6 times the measured."}, "notes": ["BoltzTraP2 interpolated the bands from 2992 irreducible k-points. The sums over the Fermi surface are at 300 K, without spin–orbit coupling. The plasma frequency is Drude's, unscreened. All electrons are taken to have one mean free path λ, which isn't calculated. Correlations that make electrons heavier are left out."], "values": {"plasma_frequency_eV": 4.6, "rms_fermi_velocity_1e5_m_per_s": 5.72, "resistivity_times_mean_free_path_1e-16_ohm_m2": 15.1, "lowest_plasma_frequency_eV": 4.09, "highest_plasma_frequency_eV": 5.46, "resistivity_times_mean_free_path_along_best_axis_1e-16_ohm_m2": 11.2, "resistivity_times_mean_free_path_along_worst_axis_1e-16_ohm_m2": 18.7}, "structure": {"cell": {"a": 4.062, "b": 4.627, "c": 11.209}, "sites": [["Ca", "1a", 0, 0, 0], ["Ca", "1b", 0, 0.5, 0.2754], ["Ca", "1c", 0.5, 0, 0.4979], ["Ca", "1d", 0.5, 0.5, 0.7862], ["Ag", "1a", 0, 0, 0.7137], ["Ag", "1b", 0, 0.5, 0.5666], ["Ag", "1c", 0.5, 0, 0.2149], ["Au", "1d", 0.5, 0.5, 0.0626]], "relaxed_in": "r²SCAN", "starting_structure": "a calculated one from the Open Quantum Materials Database"}, "ground_state": {"method": "r²SCAN", "program": "dft", "energy_above_hull_meV_per_atom": 1, "magnetic_order": "none"}, "notes_on_the_results": {"notes": ["The plasma frequency is 5.46 eV along b, 4.11 along a and 4.09 along c, with a root mean square of 4.60. On their own k-mesh, these sums have 0.65 states per eV and atom at the Fermi level.", "The resistivity times λ is 11.2 × 10⁻¹⁶ Ω m² along b, 18.0 along c and 18.7 along a, with a harmonic mean of 15.1."]}, "run_times": {"this_property": ["r²SCAN single point with band energies (8 atoms, 210 k-points, bands at 72 k-points): 22 s on 4 vCPUs (AMD EPYC).", "r²SCAN single point with band energies, 10 runs (8 atoms, 210 k-points): from 13 s (bands at 177 k-points) to 65 s (bands at 998 k-points) on 16 vCPUs (AMD EPYC), summing to 5.8 min.", "BoltzTraP2, band interpolation and Boltzmann transport, 5 runs (8 atoms): from 10 s (8 bands, 177 irreducible k-points) to 47 s (8 bands, 2,992 irreducible k-points) on 4 vCPUs (AMD EPYC), summing to 94 s.", "Together these used 1.7 vCPU-hours."]}}